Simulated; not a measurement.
{"material": "amorphous SiO₂/largely crystalline HfO₂ with an oxide layer of 75% Nb and 25% Sr", "family": "dipole layers between amorphous silica and largely crystalline hafnia", "design": {"dopant": "Sr", "codopant": "Nb", "share": 75}, "added_cations_1e14_per_cm2": {"Nb": 5.44, "Sr": 1.81}, "method": "Learned potentials made this structure. NEP89 quenched the two films, and PET-MAD relaxed them, and then, with every mass set to 25 u, melted the middle of the stack at 5000 K, held it at 3200 K for 4.5 ps, cooled it to 1400 K in 9 ps and then to 100 K, and relaxed it. r²SCAN at 500 eV (PAW, Γ point, dipole correction) then relaxed it for up to 12 steps, towards 0.12 eV/Å. Atoms tagged 0 stayed where the potentials put them, and those tagged 2 moved as one body. The undoped stacks' and crystalline oxides' values were calculated beforehand in the DFT code, with the same PAW files. A threshold shift is the vacuum step of a blank, which is the same stack with a layer of HfO₂, less this stack's.", "check_against_measurements": "This method missed its check: for six elements, differences between mean shifts were 0.32 V off, where 0.25 was allowed and predicting no change gives 0.44. That supports a large change's direction, and not its size. The other quantities are unchecked. No measured shift was compared for Nb. Measured with Sr alone, in other stacks: the most negative of five caps of unknown dose (Kirsch et al., Applied Physics Letters, 2008), whose shifts were 0.25 to 0.6 V in size (Sivasubramani et al., VLSI Symposium 2007).", "limits": "There is no silicon channel, gate metal or fixed charge, and the layer was put at the interface by hand. The potentials have no explicit long-range electrostatics. PET-MAD's energies favour large dipoles more than r²SCAN's do, so it probably exaggerates differences between layers. The slab's free faces can set its gap. The melt's height is fixed by an assumed volume for each oxide, which the added thickness mostly repeats.", "note": "This is one small glass. Its step scatters from glass to glass by 0.6 to 1.2 V, depending on the layer, so only the mean of many is a prediction. A state's shares are as the DFT code divides it among the atoms, and another division would give other shares.", "zero_of_the_shifts": "The blank only adds HfO₂ to HfO₂, which should shift nothing, yet its vacuum step lies 0.26 ± 0.05 V from that of the stack with no layer, for an unknown cause. So the zero of these shifts is unsure by about that much, and those from the blank were mostly more negative than the measured ones.", "threshold_shift_of_all_cells_V": {"mean": -0.516, "standard_error": 0.071, "cells": 128, "mean_from_the_stack_with_no_layer": -0.252}, "r2SCAN": {"vacuum_step_hafnia_less_silica_eV": -0.578, "slab_gap_eV": 2.898, "highest_filled_state_shares": {"O": 0.94, "Si": 0.0, "Hf": 0.06, "Nb": 0.0, "Sr": 0.0}, "lowest_empty_state_shares": {"O": 0.3, "Si": 0.01, "Hf": 0.01, "Nb": 0.68, "Sr": 0.0}, "threshold_shift_V": -0.922, "largest_force_left_eV_per_angstrom": 0.099, "dopants": {"Nb": {"effective_coordination_number": 4.97, "oxygen_bond_angstrom": 1.937, "share_of_its_oxygens_on_Si": 0.28, "share_of_its_oxygens_on_Hf": 0.52}, "Sr": {"effective_coordination_number": 5.29, "oxygen_bond_angstrom": 2.566, "share_of_its_oxygens_on_Si": 0.3, "share_of_its_oxygens_on_Hf": 0.5}}, "Si_O_Si_bridges": 43, "oxygens_on_one_Si": 10, "O_O_bonds": 0}, "structure_from_the_learned_potentials": {"cell_angstrom": [10.5, 10.5, 30.0], "elements": "O Si O O O O Si O O O Si O O O Si O O Si O Si O Si O O O Si O Si Si O Si Si O O O O Si O O O O O Si O O O O O Si Si Si Si O O O O O O O O Si O O Si Si Si O O Si O Si O O Hf O Hf Hf Hf Hf O Hf O Hf Hf O O Hf O Hf O Hf O Hf O O Hf O O O Hf O Hf O O O O O O O O O O Hf O O O O O O O O O O O Hf Hf Hf O Hf O O Hf O O O O Hf O Hf O Hf O O O O O Nb O Nb O O O O O Nb Sr O Sr O O O Nb O Nb O O O Nb O", "tags": "0101000010011010010001010111010000100011110111101101010110111110100100111122112212211212121122221111122122211221212221111222122111121211122221211111111111111111111111111", "positions_angstrom": [[2.121, 7.28, 5.381], [6.374, 8.428, 10.085], [10.264, 1.556, 8.116], [4.455, 5.026, 13.759], [2.691, 8.242, 7.871], [8.355, 8.876, 6.936], [4.831, 10.38, 6.265], [0.05, 10.174, 6.156], [5.377, 0.587, 11.945], [6.27, 8.581, 8.504], [0.687, 0.964, 6.893], [9.883, 9.699, 11.231], [1.557, 2.523, 9.979], [10.127, 7.461, 5.752], [0.245, 8.24, 11.302], [0.096, 8.623, 8.168], [5.405, 4.219, 6.531], [6.174, 5.377, 10.105], [1.073, 3.748, 7.721], [0.381, 2.865, 8.876], [3.674, 9.359, 5.687], [8.437, 3.244, 10.491], [3.021, 3.514, 5.858], [7.449, 9.531, 10.592], [0.8, 4.905, 5.397], [6.176, 6.704, 16.696], [0.143, 7.16, 16.074], [4.237, 10.232, 11.194], [0.868, 6.426, 5.965], [5.143, 7.111, 15.444], [1.425, 3.586, 6.146], [3.498, 0.993, 8.488], [4.831, 1.484, 5.791], [4.603, 10.494, 7.857], [4.93, 8.854, 10.689], [6.742, 6.724, 6.774], [9.913, 8.779, 6.706], [4.023, 2.496, 8.09], [3.545, 0.648, 10.05], [7.179, 4.086, 9.905], [7.901, 0.69, 12.643], [3.999, 4.78, 17.28], [6.857, 8.356, 7.018], [5.223, 4.99, 11.33], [9.813, 4.336, 15.701], [9.717, 3.723, 9.591], [8.777, 3.966, 11.921], [1.055, 6.288, 7.584], [4.76, 4.012, 12.514], [4.017, 6.461, 14.427], [1.317, 7.613, 8.474], [8.484, 0.107, 11.194], [0.813, 2.128, 5.743], [8.459, 1.595, 10.424], [2.126, 0.716, 7.635], [1.116, 8.327, 12.652], [3.053, 9.949, 12.226], [6.137, 9.443, 6.022], [5.94, 2.908, 12.853], [1.292, 7.798, 10.098], [2.53, 8.843, 13.305], [0.812, 2.974, 12.503], [2.78, 1.766, 18.758], [5.452, 5.758, 7.144], [6.356, 1.316, 12.976], [3.242, 7.932, 6.353], [4.287, 6.706, 6.538], [6.784, 6.873, 10.429], [4.372, 2.923, 6.547], [5.309, 5.519, 8.751], [1.911, 3.311, 11.385], [0.935, 2.11, 17.204], [4.284, 1.929, 20.86], [9.53, 2.951, 17.102], [2.488, 3.351, 22.598], [4.238, 4.765, 23.083], [4.157, 5.71, 19.201], [9.433, 3.04, 20.497], [4.237, 10.012, 23.097], [5.992, 5.877, 22.803], [6.081, 8.261, 20.531], [9.486, 3.347, 22.602], [0.737, 4.762, 23.083], [2.415, 8.37, 20.444], [2.489, 4.28, 19.137], [2.487, 0.625, 22.801], [9.4, 8.196, 20.443], [4.236, 8.638, 24.569], [0.922, 0.578, 18.805], [7.734, 3.39, 24.556], [4.312, 0.489, 19.43], [6.45, 5.115, 16.386], [9.488, 2.096, 24.185], [2.487, 8.599, 22.613], [4.234, 3.393, 24.554], [0.739, 10.011, 23.097], [7.73, 1.862, 20.639], [7.694, 7.175, 20.514], [8.782, 9.221, 18.768], [0.731, 5.643, 19.289], [5.878, 9.692, 19.108], [7.74, 4.763, 23.087], [0.737, 6.197, 24.614], [7.753, 9.739, 20.972], [4.238, 0.954, 24.614], [5.985, 3.353, 22.599], [5.985, 8.6, 22.614], [0.681, 4.434, 20.972], [7.782, 4.316, 20.999], [0.738, 0.953, 24.615], [0.74, 3.391, 24.554], [0.333, 9.639, 17.368], [2.488, 7.344, 24.193], [4.287, 4.518, 20.948], [7.743, 6.197, 24.617], [9.487, 0.62, 22.806], [5.99, 0.625, 22.803], [9.895, 7.054, 18.567], [9.716, 4.128, 18.801], [5.412, 6.979, 18.116], [0.691, 9.703, 20.569], [9.489, 5.875, 22.799], [9.486, 8.596, 22.612], [4.238, 6.198, 24.613], [6.102, 3.151, 20.557], [7.736, 10.01, 23.099], [5.988, 2.101, 24.184], [7.425, 0.137, 17.102], [2.516, 2.956, 20.6], [5.902, 1.791, 18.848], [8.913, 9.261, 15.284], [2.488, 2.101, 24.183], [4.099, 9.756, 21.017], [2.486, 5.877, 22.798], [0.347, 5.579, 13.594], [2.694, 9.732, 18.838], [7.606, 0.404, 19.196], [7.738, 0.952, 24.619], [9.489, 7.343, 24.193], [0.738, 8.638, 24.569], [5.99, 7.346, 24.194], [0.696, 7.144, 20.758], [7.733, 8.637, 24.57], [5.876, 4.372, 18.937], [4.339, 2.444, 16.622], [6.328, 0.884, 14.525], [2.667, 3.375, 17.153], [3.435, 3.202, 11.963], [9.37, 8.31, 17.103], [7.507, 2.78, 16.9], [2.428, 6.902, 18.911], [2.624, 6.314, 15.244], [2.073, 3.631, 15.406], [9.399, 1.562, 15.431], [10.353, 5.085, 11.965], [2.426, 8.346, 16.745], [0.781, 1.908, 20.455], [1.176, 1.437, 14.482], [7.616, 7.475, 16.742], [1.502, 4.891, 11.039], [3.648, 7.632, 13.344], [0.81, 5.461, 15.545], [2.261, 9.61, 14.676], [5.832, 3.516, 17.229], [4.317, 7.247, 20.571], [1.243, 5.019, 17.328], [9.408, 1.447, 18.743], [7.993, 0.35, 15.434], [9.828, 6.862, 11.405]]}, "structure_after_r2SCAN": {"cell_angstrom": [10.5, 10.5, 30.0], "elements": "O Si O O O O Si O O O Si O O O Si O O Si O Si O Si O O O Si O Si Si O Si Si O O O O Si O O O O O Si O O O O O Si Si Si Si O O O O O O O O Si O O Si Si Si O O Si O Si O O Hf O Hf Hf Hf Hf O Hf O Hf Hf O O Hf O Hf O Hf O Hf O O Hf O O O Hf O Hf O O O O O O O O O O Hf O O O O O O O O O O O Hf Hf Hf O Hf O O Hf O O O O Hf O Hf O Hf O O O O O Nb O Nb O O O O O Nb Sr O Sr O O O Nb O Nb O O O Nb O", "tags": "0101000010011010010001010111010000100011110111101101010110111110100100111122112212211212121122221111122122211221212221111222122111121211122221211111111111111111111111111", "positions_angstrom": [[2.121, 7.28, 5.381], [6.298, 8.357, 10.087], [10.264, 1.556, 8.116], [4.267, 4.894, 13.775], [2.691, 8.242, 7.871], [8.355, 8.876, 6.936], [4.831, 10.38, 6.265], [0.05, 10.174, 6.156], [5.298, 0.541, 11.823], [6.27, 8.581, 8.504], [0.687, 0.964, 6.893], [9.794, 9.65, 11.209], [1.529, 2.546, 9.993], [10.127, 7.461, 5.752], [0.15, 8.175, 11.268], [0.096, 8.623, 8.168], [5.405, 4.219, 6.531], [6.126, 5.304, 10.125], [1.073, 3.748, 7.721], [0.381, 2.865, 8.876], [3.674, 9.359, 5.687], [8.37, 3.169, 10.439], [3.021, 3.514, 5.858], [7.358, 9.448, 10.634], [0.8, 4.905, 5.397], [5.719, 6.286, 16.908], [-0.28, 6.724, 16.176], [4.136, 10.132, 11.179], [0.868, 6.426, 5.965], [4.674, 6.785, 15.707], [1.425, 3.586, 6.146], [3.498, 0.993, 8.488], [4.831, 1.484, 5.791], [4.603, 10.494, 7.857], [4.83, 8.759, 10.653], [6.742, 6.724, 6.774], [9.913, 8.779, 6.706], [4.023, 2.496, 8.09], [3.433, 0.549, 10.031], [7.123, 4.023, 9.837], [7.793, 0.651, 12.614], [3.534, 4.352, 17.396], [6.857, 8.356, 7.018], [5.209, 4.86, 11.362], [9.469, 3.847, 15.68], [9.674, 3.677, 9.583], [8.646, 3.885, 11.878], [1.055, 6.288, 7.584], [4.664, 3.903, 12.543], [3.669, 6.212, 14.538], [1.317, 7.613, 8.474], [8.386, 0.052, 11.18], [0.813, 2.128, 5.743], [8.385, 1.522, 10.372], [2.126, 0.716, 7.635], [0.989, 8.257, 12.633], [3.029, 9.802, 12.29], [6.137, 9.443, 6.022], [5.807, 2.78, 12.942], [1.254, 7.772, 10.094], [2.373, 8.745, 13.358], [0.667, 2.934, 12.489], [2.284, 1.303, 18.843], [5.452, 5.758, 7.144], [6.225, 1.182, 12.957], [3.242, 7.932, 6.353], [4.287, 6.706, 6.538], [6.709, 6.809, 10.455], [4.372, 2.923, 6.547], [5.309, 5.519, 8.751], [1.815, 3.306, 11.43], [0.474, 1.723, 17.279], [3.784, 1.419, 20.944], [9.065, 2.537, 17.167], [1.965, 2.82, 22.681], [3.715, 4.234, 23.167], [3.653, 5.238, 19.333], [8.932, 2.572, 20.565], [3.715, 9.481, 23.181], [5.47, 5.346, 22.887], [5.571, 7.754, 20.585], [8.964, 2.816, 22.685], [0.215, 4.231, 23.167], [1.91, 7.887, 20.519], [1.97, 3.812, 19.216], [1.965, 0.094, 22.885], [8.882, 7.714, 20.528], [3.714, 8.107, 24.652], [0.421, 0.121, 18.898], [7.211, 2.858, 24.64], [3.814, 0.002, 19.511], [5.968, 4.709, 16.549], [8.966, 1.565, 24.269], [1.964, 8.068, 22.697], [3.712, 2.862, 24.638], [0.216, 9.479, 23.181], [7.248, 1.357, 20.719], [7.194, 6.68, 20.59], [8.316, 8.777, 18.846], [0.232, 5.188, 19.378], [5.387, 9.226, 19.188], [7.217, 4.232, 23.17], [0.215, 5.666, 24.698], [7.233, 9.229, 21.044], [3.716, 0.423, 24.697], [5.462, 2.821, 22.683], [5.463, 8.069, 22.697], [0.164, 3.943, 21.049], [7.273, 3.81, 21.072], [0.216, 0.421, 24.699], [0.218, 2.86, 24.638], [-0.15, 9.204, 17.434], [1.966, 6.812, 24.276], [3.742, 3.995, 21.03], [7.221, 5.665, 24.701], [8.965, 0.088, 22.89], [5.467, 0.094, 22.887], [9.409, 6.601, 18.654], [9.234, 3.687, 18.866], [5.008, 6.519, 18.364], [0.183, 9.225, 20.624], [8.966, 5.344, 22.883], [8.963, 8.065, 22.696], [3.715, 5.667, 24.696], [5.611, 2.635, 20.648], [7.214, 9.479, 23.183], [5.466, 1.569, 24.268], [6.903, -0.295, 17.162], [2.024, 2.471, 20.683], [5.418, 1.328, 18.919], [8.434, 8.812, 15.381], [1.966, 1.57, 24.266], [3.587, 9.253, 21.083], [1.964, 5.346, 22.882], [-0.089, 5.46, 13.678], [2.194, 9.27, 18.905], [7.118, -0.081, 19.266], [7.216, 0.42, 24.702], [8.967, 6.812, 24.276], [0.216, 8.107, 24.652], [5.467, 6.815, 24.278], [0.192, 6.659, 20.852], [7.211, 8.106, 24.654], [5.379, 3.896, 19.063], [3.851, 2.013, 16.738], [6.056, 0.549, 14.425], [2.196, 2.94, 17.266], [3.338, 3.127, 11.968], [8.919, 7.85, 17.186], [7.03, 2.364, 16.943], [1.942, 6.445, 18.994], [2.225, 5.94, 15.227], [1.67, 3.267, 15.482], [8.981, 1.094, 15.557], [10.197, 5.027, 11.982], [1.932, 8.016, 16.738], [0.276, 1.428, 20.53], [0.707, 1.226, 14.453], [7.153, 7.052, 16.89], [1.426, 4.895, 11.162], [3.401, 7.474, 13.527], [0.427, 5.028, 15.601], [1.988, 9.497, 14.712], [5.358, 3.076, 17.351], [3.795, 6.743, 20.709], [0.796, 4.635, 17.397], [8.913, 1.018, 18.785], [7.553, -0.081, 15.525], [9.738, 6.801, 11.334]]}, "run_times": ["melt and quench of 2 cells with the learned potential PET-MAD, 64 runs (169 atoms): 2,205 to 4,944 s each on 4 vCPUs (AMD EPYC, Intel Xeon).", "r²SCAN relaxation, 128 runs (169 atoms): 111 to 1,099 s each on 16 vCPUs (AMD EPYC, Intel Xeon).", "HSE06 single point, 4 runs (169 atoms): 455 to 618 s each on 16 vCPUs (AMD EPYC)."]}